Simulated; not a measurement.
{"formula": "Na3SbS4", "space_group": "P-42_1c", "property": "effective masses", "method": {"name": "r²SCAN without spin–orbit coupling or phonons, as the bare bands' conductivity masses, averaged over each edge's carriers at 300 K", "program": "The DFT code and BoltzTraP2 26.3.1", "known_error": "In our tests against HSE06 with spin–orbit coupling, r²SCAN's mean masses were 8% off for the electrons of 12 semiconductors and 13% off for the holes of nine, which were mostly too light."}, "notes": ["A carrier's mass is the harmonic mean over directions.", "The distance to the next band is the least at one k-point, among the states within 0.1 eV of the edge.", "Spin–orbit coupling splits a degenerate valence top, and can make the holes' density-of-states mass lighter.", "The remaining notes are on the crystal's structure and ground state.", "The gap in r²SCAN is typically 20 to 30% too narrow, by our tests."], "values": {"electron_mass_mₑ": 1.1, "electron_masses_by_direction_mₑ": {"in the ab plane": 1.1, "along c": 1.0}, "electron_density_of_states_mass_mₑ": 1.0, "effective_density_of_conduction_states_at_300_K_per_cm3": 2.5e+19, "conduction_bottom_at": "Γ", "distance_to_the_next_conduction_band_eV": 0.07, "hole_mass_mₑ": 1.6, "hole_masses_by_direction_mₑ": {"in the ab plane": 1.7, "along c": 1.3}, "hole_density_of_states_mass_mₑ": 2.5, "effective_density_of_valence_states_at_300_K_per_cm3": 1e+20, "valence_top_at": "Γ", "distance_to_the_next_valence_band_eV": 0.0}, "structure": {"cell": {"a": 7.133, "c": 7.34}, "sites": [["Na", "2a", 0, 0, 0], ["Na", "4d", 0, 0.5, 0.0783], ["Sb", "2b", 0, 0, 0.5], ["S", "8e", 0.1702, 0.2104, 0.3191]], "relaxed_in": "r²SCAN", "starting_structure": "a measured one from the Crystallography Open Database"}, "ground_state": {"method": "r²SCAN", "program": "dft", "energy_above_hull_meV_per_atom": 0, "magnetic_order": "none"}, "notes_on_the_results": {"notes": ["Two bands meet at the valence top."]}, "run_times": {"this_property": ["r²SCAN single point with band energies, 2 runs (16 atoms, 36 k-points): 14 s (bands at 5 k-points) and 25 s (bands at 24 k-points) on 4 vCPUs (AMD EPYC).", "r²SCAN single point with band energies, 4 runs (16 atoms, 36 k-points): from 22 s (bands at 105 k-points) to 30 s (bands at 320 k-points) on 16 vCPUs (AMD EPYC), summing to 1.7 min.", "BoltzTraP2, band interpolation and Boltzmann transport (16 atoms, 8 bands, 218 irreducible k-points): 11 s on 4 vCPUs (AMD EPYC).", "Together these used 30 vCPU-minutes."]}}